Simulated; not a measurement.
{"film": "amorphous In–Zn oxide (In:Zn = 2:1)", "defect": "one added H", "method": "Plane-wave PAW DFT in VASP 6.6.1, with the potentials In_d, Ga_d_GW, Zn, O and H, at 450 eV, in a periodic amorphous cell of about 72 metal atoms, made self-consistent at the one k-point (¼, ¼, ¼). Each run begins with a rough one in PBEsol, which in a charged cell gives a BRMIX warning, as it starts from neutral atoms. Every run is a single point at a structure that r²SCAN relaxed in our DFT code, in a cell that a learned potential had quenched. A defect's structure is a minimum from a search about one site. It needn't be the lowest there, nor its charge the stable one. The cell has one defect for about 100 O, and a uniform background cancels any charge. Its O are matched to the perfect film's by the least movement, which also names any vacant site, and a distance from the defect is from the nearest of that site and its H. r²SCAN and LAK are meta-GGAs, and HSE06 is a screened hybrid. A quadrupole coupling, as NMR sees it, is C_Q = eQV_zz/h, where V_zz is the largest principal value in size of the electric field gradient at the nucleus, with the atoms at rest and no spin. η is that tensor's asymmetry, from 0 to 1, and near 1 the sign of C_Q means little. Q is 2.85783 for ²H, −25.58 for ¹⁷O, 772 for ¹¹⁵In, 107 for ⁷¹Ga and 122 for ⁶⁷Zn, in mb (Pyykkö, Mol. Phys. 116, 1328, 2018), the last good to 8%. The cores are frozen, so their polarisation is left out. The atoms described are any H, any hydroxyl's O, the nearest metal to any H on metal and, where electrons are trapped, the nearby metal or pair of metals whose spheres gain most s electrons in r²SCAN. Beside an H, those must also match the metals that hold the electrons in our DFT code. If that leaves no O or no metal, the most changed one is added, which is that within 4 Å whose 1s level the defect moves most, up or down. In, Ga and Zn count as bonded to O within 2.65, 2.35 and 2.5 Å, and to H within 2.45, 2.2 and 2.25, and H to O within 1.3.", "film's_making": "The film is modelled by 8 cubic, periodic and stoichiometric cells of 168 atoms, with no surface and no hydrogen of their own. A learned potential cooled each from a melt, at 30 K/ps from 1,900 to 700 K, at no pressure. Most compositions were cooled more slowly, but those like this one then tend to crystallise. r²SCAN relaxed the cells to zero pressure, though a cube keeps a shear stress of about 1 GPa, and aged them: it put a vacancy (neutral, and +2) or a proton at each O, or a hydride beside each metal atom, relaxed, undid that and relaxed again, and kept any form that was over 0.04 eV lower with no O–O or metal–metal bond. A wider search can still find lower ones. A sputtered or ALD film isn't made so, and its structure may differ.", "known_errors": "Against PySCF's r²SCAN with all electrons in 11 small molecules, the gradients at In, Ga and Zn were on average 10 to 12% too small with the usual potentials, and 2 to 4% with semicore ones, which free the next s and p shells. With either they were about 4% too small at O, and 3% too large at H. In four cells of amorphous InGaZnO₄, semicore potentials raised In's by 10%, Ga's by 9% and Zn's by 4%. No value here is corrected for that. In five defects' cells with the usual potentials, a cutoff of 600 eV or four k-points moved an element's in r²SCAN by under 1% on average. No larger cell was tried, and no second code has repeated a film.", "lab_check": "Against seven measured couplings of Zn, Ga and O in crystalline oxides and hydroxides, r²SCAN's median miss was 20%, which misses our bar of 15%, LAK's 20% and HSE06's 18%. r²SCAN's were 20 to 26% too small at three Ga, 43% at the one Zn, and up to 17% too large at three O. With semicore potentials, which we tried afterwards, its median miss was 18%. We found none at In or H, or in a film.", "series": "Quadrupole couplings: added H atoms in amorphous In–Zn oxide (In:Zn = 2:1)", "cell": {"name": "cell 3, site 115", "atoms_with_no_defect": "In48 Zn24 O96", "side_Å": 13.03, "film's_density_g/cm³": 6.48}, "charge": "−1", "hydrogen_is": "a hydroxyl", "atoms_within_4_Å_of_the_defect_or_described_below,_by_their_numbers_in_this_cell,_xyz_in_Å": "H 168: 0.00 0.00 0.00; O 82: 0.80 -0.55 0.22; O 75: -1.36 0.78 -0.74; Zn 58: 0.18 -2.27 -0.74; In 2: 0.79 -1.53 2.17; In 36: -0.36 2.21 -1.88; In 30: -0.49 1.52 2.54; O 160: -0.96 -0.61 2.85; O 123: 0.59 2.77 1.25; In 33: 2.42 1.65 1.15; O 72: -1.63 -2.41 -1.27; In 3: -2.40 -0.60 -2.01; O 145: 1.48 0.63 2.92; O 84: -0.29 -3.23 1.02; Zn 53: 2.05 1.41 -2.43; O 134: -2.43 1.64 1.99; In 12: -3.21 1.52 0.09; Zn 70: -2.20 -2.79 0.76; O 148: -3.42 -1.22 0.75; Zn 65: -2.87 -0.29 2.34; O 76: 1.75 -2.99 -1.44; O 115: 3.02 2.47 -0.85", "about_this_form": ["Its H is bonded as at charge +1, and metals nearby trap the two further electrons. Except in Ga-rich films with no In, such forms nearly always lie over their site's form at +1 in HSE06, even with the Fermi level at the conduction edge."], "nuclei": [{"nucleus": "²H of atom 168", "is": "a hydroxyl's H", "neighbours_(and_how_many_O_each_metal_has)": "nearest O at 0.995 and 1.73 Å; its O has Zn at 2.06 Å (4 O), In at 2.19 Å (6 O)", "C_Q_MHz": {"r²SCAN": 0.208, "LAK": 0.206, "HSE06": 0.208}, "η": {"r²SCAN": 0.03, "LAK": 0.03, "HSE06": 0.03}}, {"nucleus": "¹⁷O of atom 82", "is": "a hydroxyl's O", "neighbours_(and_how_many_O_each_metal_has)": "Zn at 2.06 Å (4 O), In at 2.19 Å (6 O); H at 0.995 Å", "from_the_defect_Å": 1.0, "in_the_perfect_film": "Zn at 1.94 Å (4 O), In at 2.11 Å (6 O), In at 2.15 Å (5 O)", "moved_from_there_Å": 0.49, "in_the_perfect_film_in_r²SCAN": {"C_Q_MHz": 4.03, "η": 0.88}, "C_Q_MHz": {"r²SCAN": -4.57, "LAK": -4.8, "HSE06": -4.67}, "η": {"r²SCAN": 0.41, "LAK": 0.36, "HSE06": 0.39}}, {"nucleus": "¹¹⁵In of atom 36", "is": "a metal with a share of the trapped electrons", "neighbours": "O at 2.08, 2.09 and 2.28 Å; nearest metal Zn at 2.60 Å", "from_the_defect_Å": 2.93, "in_the_perfect_film": "O at 2.05, 2.07, 2.15, 2.20 and 2.23 Å; nearest metal In at 3.18 Å", "moved_from_there_Å": 0.69, "s_electrons_gained_in_r²SCAN": 0.18, "in_the_perfect_film_in_r²SCAN": {"C_Q_MHz": -223, "η": 0.56}, "C_Q_MHz": {"r²SCAN": 357, "LAK": 359, "HSE06": 377}, "η": {"r²SCAN": 0.85, "LAK": 0.91, "HSE06": 0.87}}, {"nucleus": "⁶⁷Zn of atom 53", "is": "a metal with a share of the trapped electrons", "neighbours": "O at 1.95, 1.99 and 2.13 Å; nearest metal In at 2.60 Å", "from_the_defect_Å": 3.48, "in_the_perfect_film": "O at 1.91, 1.93, 1.93 and 2.22 Å; nearest metal Zn at 2.91 Å", "moved_from_there_Å": 0.35, "s_electrons_gained_in_r²SCAN": 0.05, "in_the_perfect_film_in_r²SCAN": {"C_Q_MHz": 30.8, "η": 0.59}, "C_Q_MHz": {"r²SCAN": 28.6, "LAK": 29.3, "HSE06": 29.4}, "η": {"r²SCAN": 0.46, "LAK": 0.49, "HSE06": 0.5}}], "other_atoms_within_4_Å": {"columns": "the atom (and its neighbours), its distance from the defect in Å, C_Q in MHz in the perfect film in r²SCAN, the same here in r²SCAN, LAK and HSE06, and η here in r²SCAN", "rows": ["O 75 (In3) 1.73 2.87 2.15 2.00 2.23 0.91", "Zn 58 (4 O) 2.39 30.0 -26.4 -26.7 -27.7 0.68", "In 2 (6 O) 2.77 300 289 285 302 0.95", "In 30 (5 O) 3.00 341 381 377 402 0.48", "O 160 (In3Zn) 3.07 2.16 2.06 1.93 2.08 0.32", "O 123 (In2Zn) 3.10 2.93 3.31 3.14 3.45 0.72", "In 33 (5 O) 3.14 -67 -255 -253 -270 0.80", "O 72 (InZn3) 3.18 2.45 1.98 1.81 2.11 0.59", "In 3 (5 O) 3.19 -104 120 120 128 0.80", "O 145 (In4) 3.34 1.86 1.16 1.12 1.19 0.74", "O 84 (In2Zn2) 3.40 3.85 3.22 3.09 3.35 0.87", "O 134 (In2Zn) 3.54 -2.56 -3.33 -3.07 -3.51 0.63", "In 12 (5 O) 3.55 359 322 319 338 0.23", "Zn 70 (4 O) 3.64 21.4 -22.0 -22.4 -22.9 0.94", "O 148 (InZn2) 3.71 -1.99 1.89 1.81 1.94 0.92", "Zn 65 (4 O) 3.72 -13.8 16.5 16.7 16.9 0.68", "O 76 (Zn4) 3.75 -2.07 1.55 1.41 1.63 0.96", "O 115 (In3Zn) 3.99 -2.85 2.15 2.09 2.35 0.12"]}, "run_times": ["r²SCAN ground state, with core levels and field gradients, in VASP, 2 runs (168 to 169 atoms): 726 to 779 s each on 16 vCPUs (AMD EPYC, Intel Xeon).", "LAK ground state, with core levels and field gradients, in VASP (169 atoms): 953 s on 16 vCPUs (AMD EPYC).", "HSE06 ground state, with core levels and field gradients, in VASP (169 atoms): 2,539 s on 16 vCPUs (Intel Xeon)."]}